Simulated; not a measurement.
{"formula": "Zr2RhGa", "space_group": "P2_1/m", "property": "orbital make-up of the electronic states", "method": {"name": "r²SCAN, with Löwdin's projections of the states", "program": "our DFT code", "known_error": "In our tests on 61 crystals, our DFT code and VASP agreed within 0.05 eV on a centre and 1 point on a share nine times in ten, but another choice of orbitals often changes a share by 10 to 60% of itself, and typically moves a centre by 0.1 eV, or by 0.3 for an early metal's d and 0.7 for a metal's p."}, "notes": ["Our DFT code projects the states on free atoms' orbitals, made orthogonal by Löwdin's method, and our own script averages over energy, so counts and shares are approximate.", "A shell's centre is the mean energy of the middle 80% of its filled states, over all its element's atoms, and its marks are the means around their 10% and 90% points. Its count includes its share of the bonds, so a formally empty shell has one too.", "Energies are from the Fermi level, and states are counted down to −12 eV, or −17 for Zr 4d, Ga 4s and Ga 4p. A shell may have gaps between its marks, so its centre is a mean and needn't be a level. Weight in a distant band can pull a mark far out, and the centre too.", "Densities of states are of both spins, and are converged to about 5%, except beside narrow peaks and in dips. Those at the Fermi level are averaged over about 0.1 eV, so beside a steep edge they take in its tail.", "The rest of the states lies in shells that aren't named, such as most elements' outer s, or in no orbital, as between the atoms. Most metals' empty p shells aren't projected on, so their neighbours' counts and shares take in part of that weight."], "values": {"filled_shells": {"Zr 4d": {"electrons_per_atom": 2.9, "centre_eV": -2.14, "lower_mark_eV": -4.8, "upper_mark_eV": -0.3}, "Rh 4d": {"electrons_per_atom": 8.2, "centre_eV": -3.14, "lower_mark_eV": -4.0, "upper_mark_eV": -1.9}, "Ga 4s": {"electrons_per_atom": 1.2, "centre_eV": -6.66, "lower_mark_eV": -7.9, "upper_mark_eV": -2.2}, "Ga 4p": {"electrons_per_atom": 2.5, "centre_eV": -2.4, "lower_mark_eV": -4.4, "upper_mark_eV": -0.5}}, "states_at_the_fermi_level_per_eV_per_atom": 0.83, "mean_states_per_eV_per_atom_in_ranges_from_the_fermi_level": {"−1.5 to 0 eV": 0.77, "−0.3 to 0 eV": 0.78, "0 to 0.3 eV": 0.7, "0 to 1.5 eV": 0.82}, "shares_at_the_fermi_level_percent": {"Zr 4d": 65, "Rh 4d": 13, "Ga 4p": 13, "Ga 4s": 1, "the rest": 8}, "states_at_the_fermi_level_per_eV_per_atom_of_its_element": {"Zr 4d": 1.08, "Rh 4d": 0.43, "Ga 4s": 0.031, "Ga 4p": 0.42}}, "structure": {"cell": {"a": 5.544, "b": 4.181, "c": 7.018, "beta": 111.38}, "sites": [["Zr", "2e", 0.2003, 0.25, 0.4355], ["Zr", "2e", 0.2277, 0.25, 0.9158], ["Rh", "2e", 0.6524, 0.25, 0.2954], ["Ga", "2e", 0.6796, 0.25, 0.7894]], "relaxed_in": "r²SCAN", "starting_structure": "a calculated one from the Alexandria database"}, "ground_state": {"method": "r²SCAN", "program": "our DFT code", "energy_above_hull_meV_per_atom": 66, "magnetic_order": "none"}, "notes_on_the_results": {"notes": ["Within 1.5 eV of the Fermi level the density of states, per eV and atom and averaged over about 0.1 eV, is highest (1.03) at −1.25 eV. Within 1.5 eV of the Fermi level it is lowest (0.60) at −0.60 eV."]}, "run_times": {"this_property": ["Our DFT code, r²SCAN single point with density of states (8 atoms, 378 k-points, 2,080-point k-mesh for the density of states): 30 s on 16 vCPUs (AMD EPYC)."]}}